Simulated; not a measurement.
{"formula": "Ti3TeO8", "space_group": "P1", "property": "piezoelectric response", "method": {"name": "r²SCAN, from the Berry phases and stresses of strained cells, the Born charges and the vibrations at Γ, at 0 K", "program": "dft", "known_error": "In our tests of r²SCAN on three crystals like wurtzite, d₃₃ was 2 to 20% from the measured one, and a soft crystal's coefficients, or those whose electrons' and atoms' parts largely cancel, can be much further off."}, "notes": ["The coefficients are the independent ones of one domain, in Voigt's notation, with x along a and y in the plane of a and b. e is for a held strain, and d for a free crystal. Both change sign in the inverted crystal.", "The values leave out spin–orbit coupling.", "The remaining notes are on the crystal's structure and ground state.", "In a wide-gap oxide of Ti, V, Nb, Ta, Mo or W, the gap in r²SCAN is typically 0 to 15% below the measured edge of absorption, by our tests."], "structure": {"cell": {"a": 5.385, "b": 5.452, "c": 7.682, "alpha": 84.19, "beta": 85.38, "gamma": 76.59}, "sites": [["Ti", "1a", 0, 0, 0], ["Ti", "1a", 0.1795, 0.4974, 0.7524], ["Ti", "1a", 0.4777, 1.0038, 0.2561], ["Te", "1a", 0.7536, 0.4003, 0.4919], ["O", "1a", 0.0982, 0.1935, 0.8117], ["O", "1a", 0.0973, 0.678, 0.9435], ["O", "1a", 0.1498, 0.0395, 0.1947], ["O", "1a", 0.5214, 0.4858, 0.6837], ["O", "1a", 0.4903, 0.2165, 0.4125], ["O", "1a", 0.6211, 0.6725, 0.3305], ["O", "1a", 0.6591, 0.0794, 0.0567], ["O", "1a", 0.971, 0.624, 0.5826]], "relaxed_in": "r²SCAN", "starting_structure": "a calculated one from the Alexandria database"}, "values": {"largest_longitudinal_e_C_per_m2": 0.37, "largest_longitudinal_d_pC_per_N": 15.6, "largest_shear_d_pC_per_N": 15.2, "size_of_hydrostatic_d_pC_per_N": 28.3, "largest_longitudinal_g_mV_m_per_N": 260, "largest_thickness_coupling_k2_percent": 6.6, "largest_shear_thickness_coupling_k2_percent": 5.2, "largest_clamped_film_e31f_C_per_m2": 0.3, "largest_harvesting_figure_GPa": 1.6, "e_C_per_m2": {"e11": -0.27, "e12": -0.11, "e13": -0.17, "e14": -0.15, "e15": 0.05, "e16": 0.09, "e21": 0.14, "e22": 0.14, "e23": 0.08, "e24": -0.04, "e25": 0.11, "e26": 0.0, "e31": 0.08, "e32": -0.07, "e33": -0.03, "e34": 0.11, "e35": -0.04, "e36": -0.03}, "d_pC_per_N": {"d11": -7.1, "d12": -6.3, "d13": -9.5, "d14": -7.8, "d15": 1.3, "d16": 11.3, "d21": 4.7, "d22": 7.1, "d23": 4.2, "d24": -5.4, "d25": 8.2, "d26": -6.8, "d31": 3.0, "d32": -5.0, "d33": -1.9, "d34": 6.5, "d35": -2.2, "d36": -1.0}}, "ground_state": {"method": "r²SCAN", "program": "dft", "energy_above_hull_meV_per_atom": 137, "magnetic_order": "none"}, "notes_on_the_results": {"notes": ["Elastic constants, with the atoms free and no field: C₁₁ = 32.5, C₁₂ = 7.9, C₁₃ = 0.7, C₂₂ = 20.4, C₂₃ = −1.7, C₃₃ = 19.0, C₄₄ = 19.2, C₅₅ = 21.2 and C₆₆ = 15.4 GPa, among others.", "The longitudinal e is largest in size along (x, y, z) = (−0.88, 0.36, 0.31), at +0.37 C/m². Of that, −0.20 comes from the electrons with the atoms held, and +0.57 from the atoms' shifts, to which the vibration at 653 cm⁻¹ (77% O and 23% Ti, by kinetic energy) gives +0.38.", "A plate's most nearly longitudinal thickness vibration has a coupling k² of up to 6.6%, with the plate's normal along (x, y, z) = (0.56, −0.78, 0.28). Along it, the static permittivity with the cell held is 6.1, and the stiffness against stretching is 17 GPa. A shear thickness vibration's k² is up to 5.2%, with the normal along (x, y, z) = (−0.56, −0.34, 0.76). Its motion is along (x, y, z) = (−0.44, 0.90, −0.03), with an e of 0.23 C/m² in size and a stiffness at zero field of 15.1 GPa. The static permittivity along that normal is 7.1.", "In a film that its substrate holds in the plane, the transverse coefficient e₃₁,f, which is the charge on its faces for a stretch in the plane, is up to 0.30 C/m² in size, with the film's normal along (x, y, z) = (−0.68, 0.72, 0.11). With that normal, e₃₁,f is +0.30 C/m² for a stretch along (x, y, z) = (0.54, 0.39, 0.75), against +0.02 for one across that. Of the +0.30, −0.13 comes from the electrons with the atoms held, and +0.43 from the atoms' shifts, to which the vibration at 712 cm⁻¹ (74% O and 25% Ti, by kinetic energy) gives +0.34. The harvesting figure e₃₁,f²/ε is up to 1.6 GPa, with the normal along (x, y, z) = (−0.65, 0.76, 0.08), where the film's relative permittivity is 6.4.", "In size, the largest longitudinal d is 15.6 pC/N, along (x, y, z) = (0.64, −0.73, 0.24). The largest voltage coefficient g of a plate with electrodes on its faces, which is d over the free crystal's permittivity, both along its normal, is 260 mV m/N, along (x, y, z) = (−0.58, 0.79, −0.17). The largest shear coefficient of any cut is 15.2 pC/N in size, with the field along (x, y, z) = (−0.65, −0.28, 0.70), and the shear in a plane that contains the field. The hydrostatic coefficient, which is the polarisation that an equal pressure on all sides gives, is 28.3 pC/N in size."]}, "run_times": {"this_property": ["r²SCAN DFPT Γ-point phonons, permittivity and Born charges with their ground state (12 atoms, 60 k-points, further k-points of its own for the field's response): 53 s on 16 vCPUs (Intel Xeon).", "r²SCAN single point with Berry-phase polarisation, 13 runs (12 atoms, 100 k-points): 36 to 54 s each on 4 vCPUs (Intel Xeon), summing to 9.6 min.", "Together these used 53 vCPU-minutes."]}}